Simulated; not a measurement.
{"formula": "ZrCo2Zn", "space_group": "P4/mmm", "property": "plasma frequency and Fermi velocity", "method": {"name": "r²SCAN", "program": "The DFT code and BoltzTraP2 26.3.1", "known_error": "In our tests on 28 metals, its plasma frequencies missed the measured ones by 13% in the median and were mostly too high, most of all in the magnets Fe and FeSn, at 1.7 and 2.6 times the measured."}, "notes": ["BoltzTraP2 interpolated the bands from 432 irreducible k-points. The sums over the Fermi surface are at 300 K, without spin–orbit coupling. The plasma frequency is Drude's, unscreened. All electrons are taken to have one mean free path λ, which isn't calculated. Correlations that make electrons heavier are left out.", "These are the figures of the magnetic order that is given, and can change much with that order.", "The remaining notes are on the crystal's structure and ground state.", "r²SCAN puts the magnetic metals Cr, Fe and Co too low in energy beside many of their compounds, so one that has been made can seem unstable, most of all where that element is among its competing phases.", "r²SCAN can give a metal moments that are too large, or that the real one lacks, and can choose the wrong order."], "caution": "The crystal's structure or ground state is in some doubt; see the notes after the results.", "structure": {"cell": {"a": 4.121, "c": 3.248}, "sites": [["Zr", "1a", 0, 0, 0], ["Co", "2e", 0, 0.5, 0.5], ["Zn", "1c", 0.5, 0.5, 0]], "relaxed_in": "r²SCAN", "starting_structure": "a calculated one from the Open Quantum Materials Database"}, "values": {"plasma_frequency_eV": 1.43, "rms_fermi_velocity_1e5_m_per_s": 3.87, "resistivity_times_mean_free_path_1e-16_ohm_m2": 96.8, "lowest_plasma_frequency_eV": 1.38, "highest_plasma_frequency_eV": 1.46, "resistivity_times_mean_free_path_along_best_axis_1e-16_ohm_m2": 96.5, "resistivity_times_mean_free_path_along_worst_axis_1e-16_ohm_m2": 97.4}, "ground_state": {"method": "r²SCAN", "program": "dft", "energy_above_hull_meV_per_atom": 126, "magnetic_order": "antiferromagnetic"}, "notes_on_the_results": {"notes": ["The plasma frequency is 1.46 eV in the ab plane and 1.38 along c, with a root mean square of 1.43. On their own k-mesh, these sums have 0.072 states per eV and atom at the Fermi level.", "The resistivity times λ is 96.5 × 10⁻¹⁶ Ω m² in the ab plane and 97.4 along c, with a harmonic mean of 96.8.", "The remaining notes are on the crystal's structure and ground state.", "Another structure of this formula, one from the Materials Project in space group Fm-3m, lies 92 meV per atom below the crystal."]}, "run_times": {"this_property": ["r²SCAN single point with band energies, 5 runs (8 atoms, 810 k-points, spin-polarised): from 9 s (bands at 168 k-points) to 35 s (bands at 75 k-points) on 16 vCPUs, summing to 96 s.", "BoltzTraP2, band interpolation and Boltzmann transport, 3 runs (8 atoms, 14 bands): from 3 s (75 irreducible k-points) to 7 s (432 irreducible k-points) on 4 vCPUs (AMD EPYC), summing to 13 s.", "Together these used 26 vCPU-minutes."]}}